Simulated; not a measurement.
{"formula": "SrMg2GaGe", "space_group": "I4mm", "property": "plasma frequency and Fermi velocity", "method": {"name": "r²SCAN", "program": "The DFT code and BoltzTraP2 26.3.1", "known_error": "In our tests on 28 metals, its plasma frequencies missed the measured ones by 13% in the median and were mostly too high, most of all in the magnets Fe and FeSn, at 1.7 and 2.6 times the measured."}, "notes": ["BoltzTraP2 interpolated the bands from 161 irreducible k-points. The sums over the Fermi surface are at 300 K, without spin–orbit coupling. The plasma frequency is Drude's, unscreened. All electrons are taken to have one mean free path λ, which isn't calculated. Correlations that make electrons heavier are left out."], "values": {"plasma_frequency_eV": 4.17, "rms_fermi_velocity_1e5_m_per_s": 7.86, "resistivity_times_mean_free_path_1e-16_ohm_m2": 23.2, "lowest_plasma_frequency_eV": 3.03, "highest_plasma_frequency_eV": 4.63, "resistivity_times_mean_free_path_along_best_axis_1e-16_ohm_m2": 19.1, "resistivity_times_mean_free_path_along_worst_axis_1e-16_ohm_m2": 40.8}, "structure": {"cell": {"a": 4.494, "c": 11.655}, "sites": [["Sr", "2a", 0, 0, 0], ["Mg", "4b", 0, 0.5, 0.2467], ["Ga", "2a", 0, 0, 0.3888], ["Ge", "2a", 0, 0, 0.6056]], "relaxed_in": "r²SCAN", "starting_structure": "a calculated one from the Open Quantum Materials Database"}, "ground_state": {"method": "r²SCAN", "program": "dft", "energy_above_hull_meV_per_atom": 0, "magnetic_order": "none"}, "notes_on_the_results": {"notes": ["The plasma frequency is 4.63 eV in the ab plane and 3.03 along c, with a root mean square of 4.17. On their own k-mesh, these sums have 0.25 states per eV and atom at the Fermi level.", "The resistivity times λ is 19.1 × 10⁻¹⁶ Ω m² in the ab plane and 40.8 along c, with a harmonic mean of 23.2."]}, "run_times": {"this_property": ["r²SCAN single point with band energies, 3 runs (5 atoms, 400 k-points): from 16 s (bands at 87 k-points) to 33 s (bands at 320 k-points) on 4 vCPUs (AMD EPYC), summing to 69 s.", "BoltzTraP2, band interpolation and Boltzmann transport, 2 runs (5 atoms, 3 bands): 5 s (87 irreducible k-points) and 6 s (161 irreducible k-points) on 4 vCPUs (AMD EPYC).", "Together these used 5.3 vCPU-minutes."]}}